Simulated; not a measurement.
{"material": "amorphous Ta₀.₉Si₀.₁O₂.₄₅ on GaN", "family": "amorphous insulators on GaN and silicon carbide", "design": {"channel": "GaN", "host": "Ta", "guest": "Si", "share": 0.1, "nitrogen": 0}, "what": "one periodic stack of amorphous Ta₀.₉Si₀.₁O₂.₄₅ and GaN(0001), with two interfaces", "formula": "Ga120Ta28H18N120O85Si3", "method": "Quenched from the melt with the learned potential PET-MAD, and partly relaxed in r²SCAN with the channel's inner planes held. The barriers use this stack's line-up, HSE06 edges for the channel, and dielectric-dependent PBE0 edges for the vibrating glass. The channel is two mirrored halves, whose backs are capped with hydrogen and face each other across a gap.", "check_against_measurements": {"summary": "Barriers for holes were compared with 18 photoemission values from three groups, mostly of simple oxides on GaN. A change of insulator within one group's values was 0.63 eV off, against 1.03 eV for predicting no change, but among the metal oxides alone it was hardly better than predicting no change. Barriers for electrons failed the same check (1.6 eV off, no better than no change), and oxynitrides, the interface's own dipole and the other properties are unchecked.", "properties": {"barrier for holes": {"bar": "missed, with an error in a change of 0.63 eV, where 0.5 was allowed and predicting no change gives 1.03", "least_change_taken_as_resolved": "0.65 eV"}}, "failed": {"barrier for electrons": "an error in a change of 1.63 eV, against a bar of 0.50 and 1.60 for predicting no change"}}, "known_limit": "Against 12 measured cases on GaN and SiC, ten of this method's conduction edges were within about 0.8 eV, as often high as low. MgO's was about 3 eV too low, and that of an oxide of Al and Ti 1.5 eV too high. So a change in the barrier for electrons between insulators was no better than predicting none.", "caveats": ["By our own rule, a cell is partly crystallised if its cations' strongest Bragg peak is over half a perfect crystal's. Glassy ones have 0.15 to 0.4 of it, and some lie between.", "The hybrid's gaps of these glasses can miss those of real films by about 2 eV either way. Silica's is 9.9 eV against a measured 8.9 (Afanas'ev and Stesmans, 2000), and MgO's barriers on GaN are 2.3 eV for holes and 0.1 for electrons, against a measured 1.2 and 2.8 (Supardan and colleagues, 2019)."], "against_photoemission": "This very pair wasn't compared. In the check's Ta₂O₅ on GaN, the insulator's conduction edge over the channel's valence edge is 0.78 eV above one group's measured value, and the barrier for holes is 0.44 eV above one group's measured value. This design may miss by another amount.", "quench_ps": 13.8, "partly_crystallised": false, "strongest_bragg_peak_of_the_cations": 0.226, "barriers_ev": {"electrons": 1.209, "holes": 1.424}, "r2scan_gap_at_one_k_point_ev": 2.096, "largest_force_left_ev_angstrom": 0.111, "structure_from_learned_potential": {"lattice_angstrom": [[9.567, 5.524, 0.0], [-9.567, 5.524, 0.0], [0.0, 0.0, 47.199]], "sites_fractional": [["Ga", 0.9955, 0.5029, 0.5946], ["Ga", 0.1641, 0.8338, 0.595], ["Ga", 0.0022, 0.0018, 0.5957], ["Ga", 0.1669, 0.3326, 0.5967], ["Ga", 0.3245, 0.664, 0.5946], ["Ga", 0.341, 0.1695, 0.5968], ["Ga", 0.4987, 0.5029, 0.5913], ["Ga", 0.669, 0.8355, 0.5919], ["Ga", 0.5041, 0.0045, 0.5956], ["Ga", 0.6675, 0.337, 0.5924], ["Ga", 0.8283, 0.667, 0.594], ["Ga", 0.8354, 0.1689, 0.5945], ["N", 0.1617, 0.6674, 0.5798], ["N", 0.3351, 0.0005, 0.5821], ["N", 0.1728, 0.1681, 0.5822], ["N", 0.3278, 0.4991, 0.5809], ["N", 0.4971, 0.8332, 0.5822], ["N", 0.4995, 0.3356, 0.5803], ["N", 0.6657, 0.6695, 0.5789], ["N", 0.8367, 0.0031, 0.5804], ["N", 0.6691, 0.1687, 0.5805], ["N", 0.8319, 0.5033, 0.5797], ["N", 0.9971, 0.8339, 0.5815], ["N", 0.0015, 0.3367, 0.5822], ["Ga", 0.1657, 0.6668, 0.5394], ["Ga", 0.3335, 0.0002, 0.5403], ["Ga", 0.1681, 0.1671, 0.5406], ["Ga", 0.3314, 0.4995, 0.5396], ["Ga", 0.4989, 0.8332, 0.54], ["Ga", 0.4993, 0.3328, 0.5392], ["Ga", 0.6672, 0.6671, 0.5385], ["Ga", 0.8347, 0.0009, 0.5394], ["Ga", 0.6671, 0.1665, 0.5394], ["Ga", 0.8337, 0.5008, 0.5391], ["Ga", 0.9997, 0.8336, 0.54], ["Ga", 0.0007, 0.3342, 0.5403], ["N", 0.0, 0.5, 0.5259], ["N", 0.1667, 0.8333, 0.5259], ["N", 0.0, 0.0, 0.5259], ["N", 0.1667, 0.3333, 0.5259], ["N", 0.3333, 0.6667, 0.5259], ["N", 0.3333, 0.1667, 0.5259], ["N", 0.5, 0.5, 0.5259], ["N", 0.6667, 0.8333, 0.5259], ["N", 0.5, 0.0, 0.5259], ["N", 0.6667, 0.3333, 0.5259], ["N", 0.8333, 0.6667, 0.5259], ["N", 0.8333, 0.1667, 0.5259], ["Ga", 0.0, 0.5, 0.4844], ["Ga", 0.1667, 0.8333, 0.4844], ["Ga", 0.0, 0.0, 0.4844], ["Ga", 0.1667, 0.3333, 0.4844], ["Ga", 0.3333, 0.6667, 0.4844], ["Ga", 0.3333, 0.1667, 0.4844], ["Ga", 0.5, 0.5, 0.4844], ["Ga", 0.6667, 0.8333, 0.4844], ["Ga", 0.5, 0.0, 0.4844], ["Ga", 0.6667, 0.3333, 0.4844], ["Ga", 0.8333, 0.6667, 0.4844], ["Ga", 0.8333, 0.1667, 0.4844], ["N", 0.1667, 0.6667, 0.4708], ["N", 0.3333, 1.0, 0.4708], ["N", 0.1667, 0.1667, 0.4708], ["N", 0.3333, 0.5, 0.4708], ["N", 0.5, 0.8333, 0.4708], ["N", 0.5, 0.3333, 0.4708], ["N", 0.6667, 0.6667, 0.4708], ["N", 0.8333, 1.0, 0.4708], ["N", 0.6667, 0.1667, 0.4708], ["N", 0.8333, 0.5, 0.4708], ["N", 0.0, 0.8333, 0.4708], ["N", 1.0, 0.3333, 0.4708], ["Ga", 0.1667, 0.6667, 0.4294], ["Ga", 0.3333, 1.0, 0.4294], ["Ga", 0.1667, 0.1667, 0.4294], ["Ga", 0.3333, 0.5, 0.4294], ["Ga", 0.5, 0.8333, 0.4294], ["Ga", 0.5, 0.3333, 0.4294], ["Ga", 0.6667, 0.6667, 0.4294], ["Ga", 0.8333, 1.0, 0.4294], ["Ga", 0.6667, 0.1667, 0.4294], ["Ga", 0.8333, 0.5, 0.4294], ["Ga", 0.0, 0.8333, 0.4294], ["Ga", 1.0, 0.3333, 0.4294], ["N", 0.0, 0.5, 0.4158], ["N", 0.1667, 0.8333, 0.4158], ["N", 0.0, 0.0, 0.4158], ["N", 0.1667, 0.3333, 0.4158], ["N", 0.3333, 0.6667, 0.4158], ["N", 0.3333, 0.1667, 0.4158], ["N", 0.5, 0.5, 0.4158], ["N", 0.6667, 0.8333, 0.4158], ["N", 0.5, 0.0, 0.4158], ["N", 0.6667, 0.3333, 0.4158], ["N", 0.8333, 0.6667, 0.4158], ["N", 0.8333, 0.1667, 0.4158], ["Ga", 0.0, 0.5, 0.3744], ["Ga", 0.1667, 0.8333, 0.3744], ["Ga", 0.0, 0.0, 0.3744], ["Ga", 0.1667, 0.3333, 0.3744], ["Ga", 0.3333, 0.6667, 0.3744], ["Ga", 0.3333, 0.1667, 0.3744], ["Ga", 0.5, 0.5, 0.3744], ["Ga", 0.6667, 0.8333, 0.3744], ["Ga", 0.5, 0.0, 0.3744], ["Ga", 0.6667, 0.3333, 0.3744], ["Ga", 0.8333, 0.6667, 0.3744], ["Ga", 0.8333, 0.1667, 0.3744], ["N", 0.1667, 0.6667, 0.3608], ["N", 0.3333, 1.0, 0.3608], ["N", 0.1667, 0.1667, 0.3608], ["N", 0.3333, 0.5, 0.3608], ["N", 0.5, 0.8333, 0.3608], ["N", 0.5, 0.3333, 0.3608], ["N", 0.6667, 0.6667, 0.3608], ["N", 0.8333, 1.0, 0.3608], ["N", 0.6667, 0.1667, 0.3608], ["N", 0.8333, 0.5, 0.3608], ["N", 0.0, 0.8333, 0.3608], ["N", 1.0, 0.3333, 0.3608], ["H", 0.3333, 1.0, 0.3392], ["H", 0.1667, 0.1667, 0.3392], ["H", 0.3333, 0.5, 0.3392], ["H", 0.5, 0.8333, 0.3392], ["H", 0.6667, 0.6667, 0.3392], ["H", 0.6667, 0.1667, 0.3392], ["H", 0.8333, 0.5, 0.3392], ["H", 0.0, 0.8333, 0.3392], ["H", 1.0, 0.3333, 0.3392], ["Ga", 0.9989, 0.4979, 0.0003], ["Ga", 0.1613, 0.8301, 0.0016], ["Ga", 0.9937, 0.9959, 0.9999], ["Ga", 0.1647, 0.332, 0.0013], ["Ga", 0.3376, 0.6662, 0.001], ["Ga", 0.326, 0.1595, 0.9994], ["Ga", 0.4986, 0.4983, 0.9993], ["Ga", 0.6647, 0.8333, 0.0012], ["Ga", 0.4957, 0.0001, 0.9989], ["Ga", 0.665, 0.333, 0.9989], ["Ga", 0.8318, 0.6648, 0.002], ["Ga", 0.8303, 0.166, 0.0021], ["N", 0.1677, 0.6644, 0.0128], ["N", 0.3297, 0.9967, 0.0139], ["N", 0.1615, 0.1634, 0.0132], ["N", 0.3337, 0.497, 0.0143], ["N", 0.4996, 0.8369, 0.0135], ["N", 0.4952, 0.329, 0.0119], ["N", 0.6621, 0.6637, 0.0138], ["N", 0.8318, 0.0004, 0.0144], ["N", 0.6606, 0.1659, 0.0135], ["N", 0.8316, 0.4974, 0.014], ["N", 0.9949, 0.8317, 0.0148], ["N", 0.9999, 0.3327, 0.0144], ["Ga", 0.1668, 0.6662, 0.0548], ["Ga", 0.3335, 0.9999, 0.0549], ["Ga", 0.166, 0.166, 0.0548], ["Ga", 0.3339, 0.4995, 0.0553], ["Ga", 0.5002, 0.8346, 0.0549], ["Ga", 0.4995, 0.3327, 0.0542], ["Ga", 0.6657, 0.666, 0.0551], ["Ga", 0.8338, 0.0002, 0.0553], ["Ga", 0.6652, 0.1665, 0.0548], ["Ga", 0.833, 0.4992, 0.0551], ["Ga", 0.9993, 0.8335, 0.0556], ["Ga", 0.0003, 0.3335, 0.0554], ["N", 0.0, 0.5, 0.0686], ["N", 0.1667, 0.8333, 0.0686], ["N", 0.0, 0.0, 0.0686], ["N", 0.1667, 0.3333, 0.0686], ["N", 0.3333, 0.6667, 0.0686], ["N", 0.3333, 0.1667, 0.0686], ["N", 0.5, 0.5, 0.0686], ["N", 0.6667, 0.8333, 0.0686], ["N", 0.5, 0.0, 0.0686], ["N", 0.6667, 0.3333, 0.0686], ["N", 0.8333, 0.6667, 0.0686], ["N", 0.8333, 0.1667, 0.0686], ["Ga", 0.0, 0.5, 0.1101], ["Ga", 0.1667, 0.8333, 0.1101], ["Ga", 0.0, 0.0, 0.1101], ["Ga", 0.1667, 0.3333, 0.1101], ["Ga", 0.3333, 0.6667, 0.1101], ["Ga", 0.3333, 0.1667, 0.1101], ["Ga", 0.5, 0.5, 0.1101], ["Ga", 0.6667, 0.8333, 0.1101], ["Ga", 0.5, 0.0, 0.1101], ["Ga", 0.6667, 0.3333, 0.1101], ["Ga", 0.8333, 0.6667, 0.1101], ["Ga", 0.8333, 0.1667, 0.1101], ["N", 0.1667, 0.6667, 0.1236], ["N", 0.3333, 1.0, 0.1236], ["N", 0.1667, 0.1667, 0.1236], ["N", 0.3333, 0.5, 0.1236], ["N", 0.5, 0.8333, 0.1236], ["N", 0.5, 0.3333, 0.1236], ["N", 0.6667, 0.6667, 0.1236], ["N", 0.8333, 1.0, 0.1236], ["N", 0.6667, 0.1667, 0.1236], ["N", 0.8333, 0.5, 0.1236], ["N", 0.0, 0.8333, 0.1236], ["N", 1.0, 0.3333, 0.1236], ["Ga", 0.1667, 0.6667, 0.1651], ["Ga", 0.3333, 1.0, 0.1651], ["Ga", 0.1667, 0.1667, 0.1651], ["Ga", 0.3333, 0.5, 0.1651], ["Ga", 0.5, 0.8333, 0.1651], ["Ga", 0.5, 0.3333, 0.1651], ["Ga", 0.6667, 0.6667, 0.1651], ["Ga", 0.8333, 1.0, 0.1651], ["Ga", 0.6667, 0.1667, 0.1651], ["Ga", 0.8333, 0.5, 0.1651], ["Ga", 0.0, 0.8333, 0.1651], ["Ga", 1.0, 0.3333, 0.1651], ["N", 0.0, 0.5, 0.1786], ["N", 0.1667, 0.8333, 0.1786], ["N", 0.0, 0.0, 0.1786], ["N", 0.1667, 0.3333, 0.1786], ["N", 0.3333, 0.6667, 0.1786], ["N", 0.3333, 0.1667, 0.1786], ["N", 0.5, 0.5, 0.1786], ["N", 0.6667, 0.8333, 0.1786], ["N", 0.5, 0.0, 0.1786], ["N", 0.6667, 0.3333, 0.1786], ["N", 0.8333, 0.6667, 0.1786], ["N", 0.8333, 0.1667, 0.1786], ["Ga", 0.0, 0.5, 0.2201], ["Ga", 0.1667, 0.8333, 0.2201], ["Ga", 0.0, 0.0, 0.2201], ["Ga", 0.1667, 0.3333, 0.2201], ["Ga", 0.3333, 0.6667, 0.2201], ["Ga", 0.3333, 0.1667, 0.2201], ["Ga", 0.5, 0.5, 0.2201], ["Ga", 0.6667, 0.8333, 0.2201], ["Ga", 0.5, 0.0, 0.2201], ["Ga", 0.6667, 0.3333, 0.2201], ["Ga", 0.8333, 0.6667, 0.2201], ["Ga", 0.8333, 0.1667, 0.2201], ["N", 0.1667, 0.6667, 0.2337], ["N", 0.3333, 1.0, 0.2337], ["N", 0.1667, 0.1667, 0.2337], ["N", 0.3333, 0.5, 0.2337], ["N", 0.5, 0.8333, 0.2337], ["N", 0.5, 0.3333, 0.2337], ["N", 0.6667, 0.6667, 0.2337], ["N", 0.8333, 1.0, 0.2337], ["N", 0.6667, 0.1667, 0.2337], ["N", 0.8333, 0.5, 0.2337], ["N", 0.0, 0.8333, 0.2337], ["N", 1.0, 0.3333, 0.2337], ["H", 0.3333, 1.0, 0.2553], ["H", 0.1667, 0.1667, 0.2553], ["H", 0.3333, 0.5, 0.2553], ["H", 0.5, 0.8333, 0.2553], ["H", 0.6667, 0.6667, 0.2553], ["H", 0.6667, 0.1667, 0.2553], ["H", 0.8333, 0.5, 0.2553], ["H", 0.0, 0.8333, 0.2553], ["H", 1.0, 0.3333, 0.2553], ["Ta", 0.3855, 0.2863, 0.8865], ["Ta", 0.8055, 0.1579, 0.8829], ["O", 0.6941, 0.8515, 0.9632], ["Ta", 0.7105, 0.9967, 0.6577], ["O", 0.5854, 0.9328, 0.7784], ["O", 0.9805, 0.4749, 0.9618], ["O", 0.9342, 0.0766, 0.8705], ["O", 0.4706, 0.3775, 0.8493], ["O", 0.0088, 0.2726, 0.6867], ["O", 0.419, 0.1443, 0.6899], ["O", 0.7789, 0.6407, 0.6321], ["O", 0.901, 0.7684, 0.8187], ["O", 0.7861, 0.0017, 0.9121], ["O", 0.1524, 0.3021, 0.6354], ["O", 0.8196, 0.4841, 0.9155], ["O", 0.4181, 0.7068, 0.7227], ["Ta", 0.4768, 0.0282, 0.9208], ["O", 0.434, 0.552, 0.6789], ["O", 0.1834, 0.1518, 0.6865], ["O", 0.4666, 0.2603, 0.7939], ["Si", 0.7426, 0.4327, 0.8837], ["O", 0.2722, 0.118, 0.7385], ["O", 0.0988, 0.0016, 0.7903], ["O", 0.1243, 0.8288, 0.964], ["Ta", 0.6786, 0.5277, 0.937], ["O", 0.6191, 0.5431, 0.7954], ["O", 0.4219, 0.8396, 0.8199], ["O", 0.273, 0.6821, 0.7795], ["O", 0.3888, 0.551, 0.8167], ["O", 0.2547, 0.9038, 0.9156], ["Ta", 0.4381, 0.4036, 0.8119], ["O", 0.9128, 0.6429, 0.7603], ["Ta", 0.077, 0.0455, 0.8782], ["O", 0.6069, 0.0509, 0.685], ["Ta", 0.1454, 0.6697, 0.655], ["O", 0.4743, 0.0064, 0.9597], ["O", 0.4492, 0.865, 0.9024], ["O", 0.9488, 0.1169, 0.8007], ["O", 0.9882, 0.9062, 0.911], ["O", 0.9703, 0.5228, 0.6333], ["Ta", 0.545, 0.1866, 0.6579], ["O", 0.7319, 0.2917, 0.8735], ["O", 0.7367, 0.8837, 0.8201], ["O", 0.9353, 0.3011, 0.9099], ["O", 0.2033, 0.4241, 0.7251], ["O", 0.5696, 0.5962, 0.7392], ["O", 0.3646, 0.4215, 0.9072], ["Si", 0.3187, 0.1886, 0.7062], ["O", 0.8578, 0.0129, 0.6779], ["O", 0.964, 0.4267, 0.7237], ["O", 0.5032, 0.4896, 0.9574], ["O", 0.7232, 0.1501, 0.8113], ["O", 0.2841, 0.1184, 0.9614], ["O", 0.9214, 0.2706, 0.8504], ["Ta", 0.2534, 0.7239, 0.8945], ["O", 0.8398, 0.1432, 0.6335], ["O", 0.1564, 0.5478, 0.6839], ["Ta", 0.4543, 0.865, 0.7005], ["O", 0.967, 0.6262, 0.6788], ["Ta", 0.2844, 0.1311, 0.778], ["O", 0.386, 0.6531, 0.964], ["O", 0.6802, 0.3437, 0.6312], ["O", 0.2275, 0.5772, 0.9181], ["O", 0.6521, 0.016, 0.8609], ["O", 0.8068, 0.6465, 0.9632], ["O", 0.4996, 0.5328, 0.6295], ["O", 0.8859, 0.3786, 0.784], ["O", 0.683, 0.837, 0.6318], ["O", 0.7069, 0.693, 0.918], ["O", 0.5535, 0.0381, 0.6346], ["O", 0.6873, 0.4256, 0.7479], ["O", 0.6968, 0.5917, 0.68], ["Ta", 0.3999, 0.874, 0.7727], ["O", 0.0788, 0.6941, 0.8824], ["Ta", 0.6071, 0.6585, 0.6562], ["O", 0.5757, 0.8106, 0.6772], ["O", 0.0808, 0.9062, 0.8565], ["Ta", 0.7107, 0.6089, 0.7617], ["Ta", 0.2609, 0.6198, 0.8189], ["O", 0.6786, 0.3566, 0.959], ["Ta", 0.6216, 0.9615, 0.8217], ["O", 0.1522, 0.8167, 0.6334], ["Si", 0.0805, 0.4152, 0.7037], ["Ta", 0.3972, 0.5215, 0.7163], ["Ta", 0.8432, 0.3312, 0.9404], ["Ta", 0.903, 0.9152, 0.7984], ["O", 0.4071, 0.1805, 0.634], ["O", 0.6957, 0.3437, 0.6802], ["O", 0.2329, 0.1958, 0.8594], ["Ta", 0.8036, 0.5148, 0.6593], ["O", 0.2693, 0.644, 0.6318], ["O", 0.0163, 0.0169, 0.6342], ["O", 0.1, 0.6676, 0.825], ["O", 0.6706, 0.1482, 0.9169], ["O", 0.8184, 0.5567, 0.8605], ["O", 0.4401, 0.158, 0.8997], ["Ta", 0.1517, 0.9708, 0.9393], ["Ta", 0.8128, 0.8817, 0.9332], ["O", 0.3022, 0.8216, 0.6796], ["O", 0.1905, 0.3585, 0.9618], ["Ta", 0.3207, 0.4988, 0.9402], ["O", 0.8222, 0.1894, 0.9643], ["O", 0.2848, 0.6589, 0.8607], ["Ta", 0.9917, 0.7095, 0.8472], ["O", 0.8086, 0.8133, 0.7665], ["O", 0.1127, 0.4359, 0.8131], ["O", 0.9832, 0.9775, 0.9601], ["O", 0.2616, 0.2847, 0.7935], ["O", 0.2057, 0.1406, 0.9099], ["Ta", 0.8697, 0.4622, 0.7521], ["O", 0.5978, 0.4245, 0.897], ["Ta", 0.9282, 0.2676, 0.8117], ["O", 0.4035, 0.351, 0.7153], ["O", 0.3337, 0.9887, 0.7863], ["O", 0.4166, 0.9348, 0.7346], ["Ta", 0.0517, 0.1572, 0.661]]}, "structure_after_r2scan": {"lattice_angstrom": [[9.567, 5.524, 0.0], [-9.567, 5.524, 0.0], [0.0, 0.0, 47.199]], "sites_fractional": [["Ga", 0.997, 0.5035, 0.5946], ["Ga", 0.1655, 0.834, 0.5949], ["Ga", 0.0036, 0.0021, 0.5955], ["Ga", 0.1677, 0.3325, 0.5966], ["Ga", 0.3256, 0.6642, 0.5946], ["Ga", 0.342, 0.1701, 0.5964], ["Ga", 0.4996, 0.5033, 0.5914], ["Ga", 0.6702, 0.8356, 0.5919], ["Ga", 0.5049, 0.0046, 0.5955], ["Ga", 0.6689, 0.3375, 0.5921], ["Ga", 0.8295, 0.6669, 0.5938], ["Ga", 0.8359, 0.1688, 0.5942], ["N", 0.1627, 0.6677, 0.5798], ["N", 0.3362, 0.0011, 0.5821], ["N", 0.1737, 0.1685, 0.5821], ["N", 0.3289, 0.4993, 0.5809], ["N", 0.4984, 0.8336, 0.5822], ["N", 0.5009, 0.3365, 0.5802], ["N", 0.6668, 0.6698, 0.5789], ["N", 0.8378, 0.0033, 0.5804], ["N", 0.6696, 0.169, 0.5804], ["N", 0.8335, 0.5037, 0.5796], ["N", 0.9984, 0.8341, 0.5815], ["N", 0.0024, 0.3369, 0.5822], ["Ga", 0.1657, 0.6668, 0.5394], ["Ga", 0.3337, 0.0002, 0.5403], ["Ga", 0.1682, 0.1672, 0.5404], ["Ga", 0.3315, 0.4995, 0.5396], ["Ga", 0.499, 0.8333, 0.54], ["Ga", 0.4994, 0.333, 0.5392], ["Ga", 0.6673, 0.6671, 0.5385], ["Ga", 0.8348, 0.0009, 0.5393], ["Ga", 0.6672, 0.1665, 0.5393], ["Ga", 0.834, 0.501, 0.539], ["Ga", 0.9999, 0.8336, 0.54], ["Ga", 0.0009, 0.3343, 0.5403], ["N", 0.0, 0.5, 0.5259], ["N", 0.1667, 0.8333, 0.5259], ["N", 0.0, 0.0, 0.5259], ["N", 0.1667, 0.3333, 0.5259], ["N", 0.3333, 0.6667, 0.5259], ["N", 0.3333, 0.1667, 0.5259], ["N", 0.5, 0.5, 0.5259], ["N", 0.6667, 0.8333, 0.5259], ["N", 0.5, 0.0, 0.5259], ["N", 0.6667, 0.3333, 0.5259], ["N", 0.8333, 0.6667, 0.5259], ["N", 0.8333, 0.1667, 0.5259], ["Ga", 0.0, 0.5, 0.4844], ["Ga", 0.1667, 0.8333, 0.4844], ["Ga", 0.0, 0.0, 0.4844], ["Ga", 0.1667, 0.3333, 0.4844], ["Ga", 0.3333, 0.6667, 0.4844], ["Ga", 0.3333, 0.1667, 0.4844], ["Ga", 0.5, 0.5, 0.4844], ["Ga", 0.6667, 0.8333, 0.4844], ["Ga", 0.5, 0.0, 0.4844], ["Ga", 0.6667, 0.3333, 0.4844], ["Ga", 0.8333, 0.6667, 0.4844], ["Ga", 0.8333, 0.1667, 0.4844], ["N", 0.1667, 0.6667, 0.4708], ["N", 0.3333, 1.0, 0.4708], ["N", 0.1667, 0.1667, 0.4708], ["N", 0.3333, 0.5, 0.4708], ["N", 0.5, 0.8333, 0.4708], ["N", 0.5, 0.3333, 0.4708], ["N", 0.6667, 0.6667, 0.4708], ["N", 0.8333, 1.0, 0.4708], ["N", 0.6667, 0.1667, 0.4708], ["N", 0.8333, 0.5, 0.4708], ["N", 0.0, 0.8333, 0.4708], ["N", 1.0, 0.3333, 0.4708], ["Ga", 0.1667, 0.6667, 0.4294], ["Ga", 0.3333, 1.0, 0.4294], ["Ga", 0.1667, 0.1667, 0.4294], ["Ga", 0.3333, 0.5, 0.4294], ["Ga", 0.5, 0.8333, 0.4294], ["Ga", 0.5, 0.3333, 0.4294], ["Ga", 0.6667, 0.6667, 0.4294], ["Ga", 0.8333, 1.0, 0.4294], ["Ga", 0.6667, 0.1667, 0.4294], ["Ga", 0.8333, 0.5, 0.4294], ["Ga", 0.0, 0.8333, 0.4294], ["Ga", 1.0, 0.3333, 0.4294], ["N", 0.0, 0.5, 0.4158], ["N", 0.1667, 0.8333, 0.4158], ["N", 0.0, 0.0, 0.4158], ["N", 0.1667, 0.3333, 0.4158], ["N", 0.3333, 0.6667, 0.4158], ["N", 0.3333, 0.1667, 0.4158], ["N", 0.5, 0.5, 0.4158], ["N", 0.6667, 0.8333, 0.4158], ["N", 0.5, 0.0, 0.4158], ["N", 0.6667, 0.3333, 0.4158], ["N", 0.8333, 0.6667, 0.4158], ["N", 0.8333, 0.1667, 0.4158], ["Ga", 0.0, 0.5, 0.3744], ["Ga", 0.1667, 0.8333, 0.3744], ["Ga", 0.0, 0.0, 0.3744], ["Ga", 0.1667, 0.3333, 0.3744], ["Ga", 0.3333, 0.6667, 0.3744], ["Ga", 0.3333, 0.1667, 0.3744], ["Ga", 0.5, 0.5, 0.3744], ["Ga", 0.6667, 0.8333, 0.3744], ["Ga", 0.5, 0.0, 0.3744], ["Ga", 0.6667, 0.3333, 0.3744], ["Ga", 0.8333, 0.6667, 0.3744], ["Ga", 0.8333, 0.1667, 0.3744], ["N", 0.1667, 0.6667, 0.3608], ["N", 0.3333, 1.0, 0.3608], ["N", 0.1667, 0.1667, 0.3608], ["N", 0.3333, 0.5, 0.3608], ["N", 0.5, 0.8333, 0.3608], ["N", 0.5, 0.3333, 0.3608], ["N", 0.6667, 0.6667, 0.3608], ["N", 0.8333, 1.0, 0.3608], ["N", 0.6667, 0.1667, 0.3608], ["N", 0.8333, 0.5, 0.3608], ["N", 0.0, 0.8333, 0.3608], ["N", 1.0, 0.3333, 0.3608], ["H", 0.3333, 1.0, 0.3392], ["H", 0.1667, 0.1667, 0.3392], ["H", 0.3333, 0.5, 0.3392], ["H", 0.5, 0.8333, 0.3392], ["H", 0.6667, 0.6667, 0.3392], ["H", 0.6667, 0.1667, 0.3392], ["H", 0.8333, 0.5, 0.3392], ["H", 0.0, 0.8333, 0.3392], ["H", 1.0, 0.3333, 0.3392], ["Ga", 0.001, 0.4982, 0.0003], ["Ga", 0.1639, 0.8301, 0.0015], ["Ga", 0.9964, 0.9963, 0.9999], ["Ga", 0.167, 0.3324, 0.0011], ["Ga", 0.3401, 0.6661, 0.0007], ["Ga", 0.3286, 0.1598, 0.9994], ["Ga", 0.5012, 0.4986, 0.9992], ["Ga", 0.6672, 0.8336, 0.0008], ["Ga", 0.4981, 0.0006, 0.9989], ["Ga", 0.6675, 0.3334, 0.9988], ["Ga", 0.8342, 0.6655, 0.0016], ["Ga", 0.8324, 0.1663, 0.0021], ["N", 0.1702, 0.6645, 0.0128], ["N", 0.332, 0.9969, 0.0139], ["N", 0.164, 0.1638, 0.0131], ["N", 0.336, 0.497, 0.0142], ["N", 0.502, 0.8369, 0.0133], ["N", 0.4978, 0.3295, 0.0119], ["N", 0.6646, 0.6641, 0.0136], ["N", 0.8342, 0.0005, 0.0142], ["N", 0.6631, 0.1666, 0.0135], ["N", 0.8339, 0.4982, 0.0139], ["N", 0.9975, 0.832, 0.0147], ["N", 0.0023, 0.333, 0.0144], ["Ga", 0.1672, 0.6662, 0.0548], ["Ga", 0.3337, 0.9999, 0.0549], ["Ga", 0.1662, 0.1661, 0.0547], ["Ga", 0.334, 0.4995, 0.0552], ["Ga", 0.5005, 0.8346, 0.0548], ["Ga", 0.4998, 0.3328, 0.0542], ["Ga", 0.666, 0.666, 0.055], ["Ga", 0.8339, 0.0001, 0.0553], ["Ga", 0.6654, 0.1667, 0.0548], ["Ga", 0.8332, 0.4994, 0.055], ["Ga", 0.9994, 0.8334, 0.0555], ["Ga", 0.0007, 0.3336, 0.0553], ["N", 0.0, 0.5, 0.0686], ["N", 0.1667, 0.8333, 0.0686], ["N", 0.0, 0.0, 0.0686], ["N", 0.1667, 0.3333, 0.0686], ["N", 0.3333, 0.6667, 0.0686], ["N", 0.3333, 0.1667, 0.0686], ["N", 0.5, 0.5, 0.0686], ["N", 0.6667, 0.8333, 0.0686], ["N", 0.5, 0.0, 0.0686], ["N", 0.6667, 0.3333, 0.0686], ["N", 0.8333, 0.6667, 0.0686], ["N", 0.8333, 0.1667, 0.0686], ["Ga", 0.0, 0.5, 0.1101], ["Ga", 0.1667, 0.8333, 0.1101], ["Ga", 0.0, 0.0, 0.1101], ["Ga", 0.1667, 0.3333, 0.1101], ["Ga", 0.3333, 0.6667, 0.1101], ["Ga", 0.3333, 0.1667, 0.1101], ["Ga", 0.5, 0.5, 0.1101], ["Ga", 0.6667, 0.8333, 0.1101], ["Ga", 0.5, 0.0, 0.1101], ["Ga", 0.6667, 0.3333, 0.1101], ["Ga", 0.8333, 0.6667, 0.1101], ["Ga", 0.8333, 0.1667, 0.1101], ["N", 0.1667, 0.6667, 0.1236], ["N", 0.3333, 1.0, 0.1236], ["N", 0.1667, 0.1667, 0.1236], ["N", 0.3333, 0.5, 0.1236], ["N", 0.5, 0.8333, 0.1236], ["N", 0.5, 0.3333, 0.1236], ["N", 0.6667, 0.6667, 0.1236], ["N", 0.8333, 1.0, 0.1236], ["N", 0.6667, 0.1667, 0.1236], ["N", 0.8333, 0.5, 0.1236], ["N", 0.0, 0.8333, 0.1236], ["N", 1.0, 0.3333, 0.1236], ["Ga", 0.1667, 0.6667, 0.1651], ["Ga", 0.3333, 1.0, 0.1651], ["Ga", 0.1667, 0.1667, 0.1651], ["Ga", 0.3333, 0.5, 0.1651], ["Ga", 0.5, 0.8333, 0.1651], ["Ga", 0.5, 0.3333, 0.1651], ["Ga", 0.6667, 0.6667, 0.1651], ["Ga", 0.8333, 1.0, 0.1651], ["Ga", 0.6667, 0.1667, 0.1651], ["Ga", 0.8333, 0.5, 0.1651], ["Ga", 0.0, 0.8333, 0.1651], ["Ga", 1.0, 0.3333, 0.1651], ["N", 0.0, 0.5, 0.1786], ["N", 0.1667, 0.8333, 0.1786], ["N", 0.0, 0.0, 0.1786], ["N", 0.1667, 0.3333, 0.1786], ["N", 0.3333, 0.6667, 0.1786], ["N", 0.3333, 0.1667, 0.1786], ["N", 0.5, 0.5, 0.1786], ["N", 0.6667, 0.8333, 0.1786], ["N", 0.5, 0.0, 0.1786], ["N", 0.6667, 0.3333, 0.1786], ["N", 0.8333, 0.6667, 0.1786], ["N", 0.8333, 0.1667, 0.1786], ["Ga", 0.0, 0.5, 0.2201], ["Ga", 0.1667, 0.8333, 0.2201], ["Ga", 0.0, 0.0, 0.2201], ["Ga", 0.1667, 0.3333, 0.2201], ["Ga", 0.3333, 0.6667, 0.2201], ["Ga", 0.3333, 0.1667, 0.2201], ["Ga", 0.5, 0.5, 0.2201], ["Ga", 0.6667, 0.8333, 0.2201], ["Ga", 0.5, 0.0, 0.2201], ["Ga", 0.6667, 0.3333, 0.2201], ["Ga", 0.8333, 0.6667, 0.2201], ["Ga", 0.8333, 0.1667, 0.2201], ["N", 0.1667, 0.6667, 0.2337], ["N", 0.3333, 1.0, 0.2337], ["N", 0.1667, 0.1667, 0.2337], ["N", 0.3333, 0.5, 0.2337], ["N", 0.5, 0.8333, 0.2337], ["N", 0.5, 0.3333, 0.2337], ["N", 0.6667, 0.6667, 0.2337], ["N", 0.8333, 1.0, 0.2337], ["N", 0.6667, 0.1667, 0.2337], ["N", 0.8333, 0.5, 0.2337], ["N", 0.0, 0.8333, 0.2337], ["N", 1.0, 0.3333, 0.2337], ["H", 0.3333, 1.0, 0.2553], ["H", 0.1667, 0.1667, 0.2553], ["H", 0.3333, 0.5, 0.2553], ["H", 0.5, 0.8333, 0.2553], ["H", 0.6667, 0.6667, 0.2553], ["H", 0.6667, 0.1667, 0.2553], ["H", 0.8333, 0.5, 0.2553], ["H", 0.0, 0.8333, 0.2553], ["H", 1.0, 0.3333, 0.2553], ["Ta", 0.3944, 0.285, 0.8865], ["Ta", 0.8147, 0.1588, 0.8831], ["O", 0.6988, 0.8492, 0.963], ["Ta", 0.7155, 0.9983, 0.658], ["O", 0.596, 0.9349, 0.7785], ["O", 0.9864, 0.475, 0.9618], ["O", 0.9436, 0.0792, 0.8712], ["O", 0.4815, 0.3716, 0.8492], ["O", 0.0137, 0.2714, 0.6865], ["O", 0.4243, 0.1446, 0.6897], ["O", 0.7817, 0.6407, 0.6319], ["O", 0.9112, 0.7674, 0.818], ["O", 0.7933, 0.9989, 0.9123], ["O", 0.1552, 0.3012, 0.6352], ["O", 0.828, 0.485, 0.9155], ["O", 0.4239, 0.7093, 0.7231], ["Ta", 0.4836, 0.0267, 0.9208], ["O", 0.4373, 0.5542, 0.6791], ["O", 0.1904, 0.1527, 0.6865], ["O", 0.4781, 0.2637, 0.7925], ["Si", 0.7516, 0.4337, 0.8838], ["O", 0.2795, 0.1196, 0.7382], ["O", 0.1061, 0.0017, 0.7893], ["O", 0.1306, 0.8262, 0.9637], ["Ta", 0.6847, 0.5273, 0.9369], ["O", 0.6286, 0.545, 0.7955], ["O", 0.4314, 0.8411, 0.8199], ["O", 0.284, 0.6818, 0.7797], ["O", 0.3985, 0.55, 0.8167], ["O", 0.2638, 0.9052, 0.9158], ["Ta", 0.4487, 0.4019, 0.812], ["O", 0.9208, 0.6421, 0.7599], ["Ta", 0.0857, 0.0461, 0.8782], ["O", 0.6121, 0.0517, 0.6851], ["Ta", 0.1492, 0.6719, 0.6553], ["O", 0.4819, 0.0069, 0.9598], ["O", 0.4576, 0.8639, 0.9025], ["O", 0.9567, 0.1175, 0.8002], ["O", 0.9956, 0.9063, 0.9111], ["O", 0.9726, 0.5237, 0.6333], ["Ta", 0.548, 0.1888, 0.6571], ["O", 0.7419, 0.2933, 0.8735], ["O", 0.7452, 0.8821, 0.8202], ["O", 0.9433, 0.3018, 0.9104], ["O", 0.2087, 0.4241, 0.7252], ["O", 0.5744, 0.5965, 0.7398], ["O", 0.3724, 0.42, 0.9073], ["Si", 0.3266, 0.1915, 0.7062], ["O", 0.8635, 0.0122, 0.6775], ["O", 0.9692, 0.4255, 0.7232], ["O", 0.5097, 0.4891, 0.9574], ["O", 0.7307, 0.15, 0.8114], ["O", 0.2896, 0.1184, 0.9614], ["O", 0.929, 0.2697, 0.8505], ["Ta", 0.2628, 0.7222, 0.8945], ["O", 0.8372, 0.1434, 0.6331], ["O", 0.1611, 0.5463, 0.6834], ["Ta", 0.4592, 0.8679, 0.7009], ["O", 0.9728, 0.6301, 0.6787], ["Ta", 0.2929, 0.1303, 0.7777], ["O", 0.3901, 0.6508, 0.9639], ["O", 0.6819, 0.3455, 0.6309], ["O", 0.2341, 0.5729, 0.9175], ["O", 0.6621, 0.017, 0.8611], ["O", 0.8136, 0.6513, 0.9626], ["O", 0.5028, 0.5356, 0.6294], ["O", 0.8947, 0.3791, 0.7842], ["O", 0.6843, 0.8382, 0.6318], ["O", 0.712, 0.6907, 0.9172], ["O", 0.5536, 0.0392, 0.6346], ["O", 0.6944, 0.4266, 0.748], ["O", 0.7016, 0.5947, 0.68], ["Ta", 0.4101, 0.8751, 0.7731], ["O", 0.0898, 0.6955, 0.8821], ["Ta", 0.6102, 0.6597, 0.6563], ["O", 0.5784, 0.8118, 0.6772], ["O", 0.089, 0.9077, 0.8561], ["Ta", 0.7174, 0.6084, 0.7614], ["Ta", 0.271, 0.6184, 0.8188], ["O", 0.6842, 0.3582, 0.9589], ["Ta", 0.6313, 0.9612, 0.822], ["O", 0.156, 0.8177, 0.6333], ["Si", 0.0867, 0.4146, 0.7036], ["Ta", 0.403, 0.5241, 0.7165], ["Ta", 0.8493, 0.3311, 0.9405], ["Ta", 0.9109, 0.9134, 0.7981], ["O", 0.409, 0.1827, 0.6337], ["O", 0.7002, 0.3461, 0.6801], ["O", 0.2399, 0.1984, 0.8595], ["Ta", 0.8085, 0.5168, 0.6593], ["O", 0.2707, 0.6445, 0.6317], ["O", 0.0189, 0.0172, 0.634], ["O", 0.1117, 0.6708, 0.8252], ["O", 0.6782, 0.1481, 0.9168], ["O", 0.8273, 0.5581, 0.8605], ["O", 0.4507, 0.157, 0.8985], ["Ta", 0.1576, 0.9698, 0.9396], ["Ta", 0.8186, 0.8778, 0.9333], ["O", 0.3062, 0.8216, 0.6799], ["O", 0.1952, 0.3562, 0.9615], ["Ta", 0.3271, 0.4966, 0.9402], ["O", 0.826, 0.1884, 0.9643], ["O", 0.2955, 0.6596, 0.8607], ["Ta", 0.0015, 0.71, 0.8472], ["O", 0.8184, 0.8148, 0.766], ["O", 0.1212, 0.4373, 0.8136], ["O", 0.9893, 0.976, 0.9602], ["O", 0.2709, 0.2831, 0.7944], ["O", 0.2166, 0.138, 0.9097], ["Ta", 0.8771, 0.4613, 0.7521], ["O", 0.6061, 0.4245, 0.8971], ["Ta", 0.9357, 0.2666, 0.8117], ["O", 0.4112, 0.3541, 0.7147], ["O", 0.3442, 0.9907, 0.7869], ["O", 0.4239, 0.9384, 0.7352], ["Ta", 0.0583, 0.1569, 0.6611]]}, "definitions": "The barrier for holes is the channel's valence edge less the insulator's, and that for electrons is the insulator's conduction edge less the channel's. By our own rule, the glass's valence edge passes over one filled level for every 20 anions, which in oxides usually puts it 0.2 to 0.7 eV under the highest, and with nitrogen can put it further. Its conduction edge passes over up to as many empty levels that are spread over fewer than ten atoms.", "run_times": ["r²SCAN and HSE06 on the channel's crystal (4 atoms): 11 s on 16 vCPUs (Intel Xeon).", "melt, quench and vibrations of the glass with PET-MAD, 6 runs (100 atoms): 1,555 to 1,980 s each on 4 vCPUs (AMD EPYC).", "r²SCAN relaxation of the glass in the DFT code, 6 runs (100 atoms): 198 to 371 s each on 16 vCPUs (AMD EPYC, Intel Xeon).", "levels of the glass in the DFT code, once with HSE06 and twice with dielectric-dependent PBE0, 6 runs (100 atoms): 230 to 503 s each on 16 vCPUs (AMD EPYC, Intel Xeon).", "melt and quench of the insulator on the channel with PET-MAD, 10 runs (284 atoms): 719 to 1,578 s each on 16 vCPUs (AMD EPYC, Intel Xeon).", "r²SCAN relaxation of the stack in the DFT code, 10 runs (374 atoms): 384 to 669 s each on 16 vCPUs (AMD EPYC, Intel Xeon)."]}